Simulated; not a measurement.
{"formula": "Ag2NiCr2S6", "space_group": "C2/m", "property": "band gap and magnetic moments under pressure", "method": {"name": "r²SCAN, from cells of slightly less and more volume with the shape and atoms relaxed, at 0 K", "program": "dft", "known_error": "In our tests of r²SCAN on nine mostly stiff crystals without moments, the gap's dE/d ln V was on average 1.0 eV from the measured one and its dE/dP 7 meV per GPa, though a soft crystal's error per GPa can be many times that, and those tests say nothing of a magnet's slopes."}, "notes": ["The remaining notes are on the crystal's structure and ground state.", "r²SCAN can choose the wrong magnetic order, or give one to a crystal that really has none."], "caution": "Some of these results are doubtful; see the notes after them.", "structure": {"cell": {"a": 5.995, "b": 10.191, "c": 7.076, "beta": 95.77}, "sites": [["Ag", "4g", 0, 0.1499, 0], ["Ni", "2c", 0, 0, 0.5], ["Cr", "4h", 0, 0.3432, 0.5], ["S", "4i", 0.3356, 0, 0.6894], ["S", "8j", 0.1386, 0.1619, 0.3258]], "relaxed_in": "r²SCAN", "starting_structure": "a calculated one from the Alexandria database"}, "values": {"gap_slope_with_pressure_meV_per_GPa": 33.9, "gap_slope_with_log_volume_eV": -1.17, "least_direct_gap_slope_with_log_volume_eV": -0.25, "log_moment_slope_with_log_volume": 0.12, "hydrostatic_bulk_modulus_GPa": 34.4}, "ground_state": {"method": "r²SCAN", "program": "dft", "energy_above_hull_meV_per_atom": 65, "band_gap_eV": 0.58, "magnetic_order": "antiferromagnetic"}, "notes_on_the_results": {"notes": ["With 2% less and more volume (steps of 0.02 in ln V), and the shape and atoms relaxed, in the same magnetic order, the pressure changes by +0.60 and −0.77 GPa, which is a bulk modulus of 34.4 GPa. Each 1% of volume changes a by 0.19%, b by 0.22% and c by 0.84%, and the angles too.", "The r²SCAN gap changes by +20 meV when squeezed and by −27 meV when stretched, so dE/d ln V is −1.17 eV and dE/dP is 33.9 meV per GPa.", "The least direct gap changes by +7 meV when squeezed and by −2 meV when stretched, so its dE/d ln V is −0.25 eV and its dE/dP is 7.2 meV per GPa. The two sides differ, so that slope is rough.", "The integral of the spin density's size, which is 0.60 μB per atom, changes by −0.19% when squeezed and by +0.30% when stretched, so d ln m/d ln V is 0.12.", "A slope of under 1 eV in the volume is within the method's error, so even its sign is unsure.", "The remaining notes are on the crystal's structure and ground state.", "Without a U, the gap in r²SCAN of a compound with moments on an open d shell can be several times too narrow."]}, "run_times": {"this_property": ["r²SCAN relaxation in a fixed cell, 9 runs (22 atoms, 96 k-points, spin-polarised): from 30 s (1 step) to 62 s (4 steps) on 16 vCPUs (AMD EPYC), summing to 7.8 min.", "r²SCAN single point with band energies, 3 runs (22 atoms, 96 k-points, bands at 52 k-points, spin-polarised): 32 to 37 s each on 16 vCPUs (AMD EPYC), summing to 1.8 min.", "Together these used 2.6 vCPU-hours."]}}